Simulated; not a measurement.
{"formula": "SrAl4", "space_group": "I4/mmm", "property": "phonon spectrum", "method": {"name": "harmonic phonons by finite displacements in r²SCAN", "program": "The DFT code for the forces and phonopy 4.13 for the interpolation, with our own scripts for the force constants and sums", "known_error": "In our tests on crystals that r²SCAN makes metals without moments, the entropy at 298 K was typically 2% from the measured one and at worst 13% too low (13 crystals), the highest optical frequency at Γ, without any longitudinal shift, typically 4% and at worst 14% (14), and the zone's boundary wasn't tested."}, "notes": ["The force constants are from frozen waves at 10 distinct wavevectors, on a superlattice that is at least 12 Å across.", "The electrons are smeared by 0.15 eV, which weakens any anomaly that comes from the Fermi surface.", "The sums over the modes are given whether or not the crystal survives to each temperature, and leave out anharmonicity, thermal expansion and the electrons' part.", "The k-points can move a metal's low modes far: in our tests a denser mesh raised one by half in one metal, and made a large imaginary one real in another.", "An instability that the Fermi surface causes between the calculated wavevectors could be missed, as could a weak one to a uniform strain.", "The Debye temperature is that of a Debye spectrum with the same mean frequency, and can lie far from the usual one, which rests on the sound waves.", "The dispersion's lines are in the reciprocal axes of the conventional cell, and run from Γ up to the wave that doubles the primitive cell. A point with * is interpolated, which is least sure for the lowest branches, and can make a real mode imaginary.", "Wavevectors q are in the reciprocal axes of the conventional cell."], "values": {"has_imaginary_modes": false, "highest_frequency_cm-1": 377, "optical_frequencies_at_gamma_cm-1": [65, 65, 123, 140, 140, 240, 287, 287, 308, 308, 323, 368], "frequencies_at_zone_boundary_cm-1": {"q = (0, 0, 1)": [54, 54, 96, 115, 115, 124, 124, 200, 243, 244, 293, 293, 307, 307, 377], "q = (1/2, 1/2, 0)": [79, 96, 109, 124, 153, 173, 196, 221, 222, 263, 271, 304, 307, 307, 370], "q = (1/2, 0, 1/2)": [87, 105, 112, 116, 116, 123, 194, 196, 214, 278, 292, 295, 299, 311, 371]}, "dispersion_cm-1": {"(ζ, 0, 0)": {"ζ = 0": [0, 0, 0, 65, 65, 123, 140, 140, 240, 287, 287, 308, 308, 323, 368], "ζ = 1/4*": [58, 70, 96, 103, 116, 132, 145, 149, 225, 289, 294, 301, 305, 316, 368], "ζ = 1/2": [84, 105, 115, 116, 121, 138, 171, 202, 212, 282, 293, 295, 300, 310, 370], "ζ = 3/4*": [79, 86, 102, 116, 124, 148, 155, 199, 228, 251, 296, 298, 303, 304, 374], "ζ = 1": [54, 54, 96, 115, 115, 124, 124, 200, 243, 244, 293, 293, 307, 307, 377]}, "(ζ, ζ, 0)": {"ζ = 0": [0, 0, 0, 65, 65, 123, 140, 140, 240, 287, 287, 308, 308, 323, 368], "ζ = 1/8*": [42, 50, 73, 96, 115, 123, 134, 143, 233, 285, 294, 305, 307, 319, 368], "ζ = 1/4": [73, 85, 104, 115, 142, 151, 151, 178, 222, 278, 294, 304, 304, 310, 368], "ζ = 3/8*": [83, 91, 110, 117, 154, 170, 182, 213, 220, 268, 278, 303, 306, 307, 369], "ζ = 1/2": [79, 96, 109, 124, 153, 173, 196, 221, 222, 263, 271, 304, 307, 307, 370]}, "(0, 0, ζ)": {"ζ = 0": [0, 0, 0, 65, 65, 123, 140, 140, 240, 287, 287, 308, 308, 323, 368], "ζ = 1/4*": [13, 13, 45, 75, 75, 131, 139, 139, 239, 288, 288, 308, 308, 314, 370], "ζ = 1/2": [33, 33, 75, 91, 91, 136, 136, 154, 240, 289, 289, 289, 307, 307, 373], "ζ = 3/4*": [48, 48, 91, 106, 106, 130, 130, 183, 242, 261, 292, 292, 307, 307, 376], "ζ = 1": [54, 54, 96, 115, 115, 124, 124, 200, 243, 244, 293, 293, 307, 307, 377]}}, "density_of_states": {"bin_width_cm-1": 20, "percent_of_modes": [0, 0, 1, 4, 7, 12, 9, 7, 4, 5, 6, 4, 1, 6, 10, 17, 0, 0, 7]}, "mean_frequency_cm-1": 206, "mean_frequency_by_element_cm-1": {"Sr": 104, "Al": 231}, "debye_temperature_of_the_mean_frequency_K": 395, "widest_gap_cm-1": 45, "branch_groups": [{"branches": 14, "range_cm-1": [0, 323], "kinetic_energy_percent": {"Al": 79, "Sr": 21}}, {"branches": 1, "range_cm-1": [368, 377], "kinetic_energy_percent": {"Al": 100}}], "zero_point_energy_meV_per_atom": 38.3, "vibrational_free_energy_meV_per_atom": {"50 K": 38, "100 K": 35, "200 K": 20, "298 K": -6, "600 K": -126, "1000 K": -344}, "vibrational_entropy_J_per_K_mol_atoms": {"50 K": 2.4, "100 K": 8.7, "200 K": 20.6, "298 K": 29.3, "600 K": 45.8, "1000 K": 58.4}, "isochoric_heat_capacity_J_per_K_mol_atoms": {"50 K": 5.5, "100 K": 13.2, "200 K": 20.4, "298 K": 22.7, "600 K": 24.3, "1000 K": 24.7}, "isochoric_specific_heat_at_298_K_J_per_g_K": 0.58, "mean_on_site_force_constant_N_per_m": {"Sr": 61, "Al": 97}, "rms_displacement_along_one_axis_at_298_K_Å": {"Sr": 0.101, "Al": 0.103}, "rms_displacement_along_one_axis_at_0_K_Å": {"Sr": 0.045, "Al": 0.057}, "rms_displacement_by_axis_at_298_K_Å": {"Sr": {"c": 0.11, "perpendicular to c": 0.096}, "Al": {"c": 0.092, "perpendicular to c": 0.109}}}, "structure": {"cell": {"a": 4.455, "c": 11.208}, "sites": [["Sr", "2a", 0, 0, 0], ["Al", "4d", 0, 0.5, 0.25], ["Al", "4e", 0, 0, 0.3833]], "relaxed_in": "r²SCAN", "starting_structure": "a calculated one from the Materials Project"}, "ground_state": {"method": "r²SCAN", "program": "dft", "energy_above_hull_meV_per_atom": 0, "magnetic_order": "none"}, "notes_on_the_results": {"notes": ["The zone's boundary is listed only where a wave doubles the cell. The softest mode there has 61% of its kinetic energy on Al and 39% on Sr, and moves the atoms mostly perpendicular to c. Al moves furthest."]}, "run_times": {"this_property": ["r²SCAN single point (5 atoms, 1,024 k-points): 10 s on 4 vCPUs (AMD EPYC).", "r²SCAN single point, 35 runs: from 12 s (5 atoms, 1,024 k-points) to 80 s (20 atoms, 256 k-points) on 16 vCPUs, summing to 21 min.", "phonopy, phonon spectrum and thermal properties from given force constants (5 atoms): 1 s on 4 vCPUs (AMD EPYC).", "phonopy, phonon density of states from given force constants (5 atoms): 1 s on 4 vCPUs (AMD EPYC).", "phonopy, phonon dispersion from given force constants (5 atoms): 1 s on 4 vCPUs (AMD EPYC).", "Together these used 5.5 vCPU-hours."]}}